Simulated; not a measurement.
{"formula": "Mg2TeSe", "space_group": "P3m1", "property": "Seebeck coefficient against doping and temperature", "of": {"carriers": "electrons"}, "method": {"name": "Boltzmann equation at a constant relaxation time, on r²SCAN's bands with spin–orbit coupling and without rVV10", "program": "The DFT code and BoltzTraP2 26.3.1", "known_error": "In our only tests with gaps over 1 eV in r²SCAN, on three oxides and TiCoSb, whose gaps reach 2.2 eV, it fell short of all 14 measured coefficients, typically by a third."}, "notes": ["BoltzTraP2 interpolated the bands from 128 k-points that symmetry leaves distinct, and misses further points near the edges by about 1 meV.", "Each mass is that of one parabolic band with as many electrons and the same conductivity or Seebeck coefficient.", "The values without an axis are for grains of all orientations side by side.", "While one sign of carrier conducts, the coefficient depends on how the relaxation time changes with energy, and not on its length. The second set of values has scattering in proportion to the density of states, which in doped crystals missed measurements by more, nearly always falling short, and sometimes had the wrong sign.", "The highest power factor is sought among the dopings of 10¹⁷ to 10²¹ per cm³ that give the coefficient the carriers' own sign, and leave the Fermi level within 0.5 eV of the gap.", "Doping only moves the Fermi level in the static crystal's bands, which is crude at 10²¹ per cm³. Phonon drag and polarons are left out, and whether the crystal can be so doped or so heated isn't calculated.", "The remaining notes are on the crystal's structure and ground state.", "The gap in r²SCAN+rVV10 is typically 20 to 30% too narrow, by our tests.", "With spin–orbit coupling a gap in r²SCAN+rVV10 is usually too narrow, so it needn't be nearer the real one than the gap without."], "caution": "Some of these results are doubtful; see the notes after them.", "values": {"net_doping_per_cm3": [1e+18, 1e+19, 1e+20, 1e+21], "seebeck_coefficient_microvolt_per_K": {"300 K": [-305, -130, -34, null], "600 K": [-396, -206, -67, null], "900 K": [-450, -257, -98, null]}, "seebeck_coefficient_with_scattering_by_density_of_states_microvolt_per_K": {"300 K": [-256, -92, -16, null], "600 K": [-344, -159, -34, null], "900 K": [-395, -204, -54, null]}, "seebeck_coefficient_by_axis_microvolt_per_K": {"a": {"300 K": [-306, -130, -35, null], "600 K": [-396, -207, -68, null], "900 K": [-451, -258, -99, null]}, "c": {"300 K": [-305, -129, -33, null], "600 K": [-394, -205, -66, null], "900 K": [-448, -255, -96, null]}}, "conductivity_over_relaxation_time_1e18_per_ohm_m_s": {"300 K": [0.12, 1.2, 9.9, null], "600 K": [0.11, 1.1, 9.7, null], "900 K": [0.11, 1.1, 9.4, null]}, "conductivity_over_relaxation_time_by_axis_1e18_per_ohm_m_s": {"a": {"300 K": [0.11, 1.1, 9.6, null], "600 K": [0.11, 1.1, 9.5, null], "900 K": [0.1, 1.0, 9.3, null]}, "c": {"300 K": [0.13, 1.2, 10, null], "600 K": [0.12, 1.2, 10, null], "900 K": [0.11, 1.1, 9.8, null]}}, "fermi_level_above_the_conduction_band_bottom_eV": {"300 K": [-0.02, 0.06, 0.31, null], "600 K": [-0.11, 0.03, 0.3, null], "900 K": [-0.21, -0.02, 0.28, null]}, "conductivity_mass_in_electron_masses": {"300 K": [0.24, 0.24, 0.29, null], "600 K": [0.25, 0.25, 0.29, null], "900 K": [0.26, 0.27, 0.3, null]}, "seebeck_mass_in_electron_masses": {"300 K": [0.23, 0.23, 0.25, null], "600 K": [0.23, 0.24, 0.25, null], "900 K": [0.24, 0.24, 0.25, null]}, "highest_power_factor_over_relaxation_time_1e10_W_per_m_K2_s": {"300 K": 1.9, "600 K": 5.3, "900 K": 9.6}, "doping_at_that_power_factor_per_cm3": {"300 K": 9e+18, "600 K": 3e+19, "900 K": 5e+19}, "seebeck_coefficient_at_that_power_factor_microvolt_per_K": {"300 K": -135, "600 K": -135, "900 K": -138}, "gap_of_these_bands_eV": 2.19}, "structure": {"cell": {"a": 4.38, "c": 7.116}, "sites": [["Mg", "1a", 0, 0, 0], ["Mg", "1b", "1/3", "2/3", 0.4598], ["Te", "1a", 0, 0, 0.6073], ["Se", "1b", "1/3", "2/3", 0.0989]], "relaxed_in": "r²SCAN+rVV10", "starting_structure": "a calculated one from the Alexandria database"}, "ground_state": {"method": "r²SCAN+rVV10", "program": "dft", "energy_above_hull_meV_per_atom": 35, "magnetic_order": "none"}, "notes_on_the_results": {"notes": ["The bands have a gap of 2.19 eV, against a gap of 2.45 eV without spin–orbit coupling.", "Within 0.3 eV of their bottom, the conduction bands have minima at Γ (one valley).", "A null Seebeck coefficient at one doping is where the Fermi level would lie over 0.5 eV beyond the gap, which wasn't calculated.", "The remaining notes are on the crystal's structure and ground state.", "Another structure of this formula, one from Alexandria in space group I-42d, lies 12 meV per atom below the crystal."]}, "run_times": {"this_property": ["r²SCAN single point, 2 runs (4 atoms): 6 s (108 k-points) and 11 s (450 k-points) on 4 vCPUs (AMD EPYC).", "r²SCAN single point with band energies, 2 runs (4 atoms, 108 k-points): 6 s (bands at 7 k-points) and 11 s (bands at 68 k-points) on 4 vCPUs (AMD EPYC).", "r²SCAN+SOC single point with band energies, 3 runs (4 atoms, 108 k-points): from 17 s (bands at 47 k-points) to 21 s (bands at 54 k-points) on 4 vCPUs (AMD EPYC), summing to 56 s.", "BoltzTraP2, band interpolation and Boltzmann transport (4 atoms, 8 bands, 128 irreducible k-points): 6 s on 4 vCPUs (AMD EPYC).", "BoltzTraP2, band interpolation and search for valleys (4 atoms, 8 bands, 128 irreducible k-points): 3 s on 4 vCPUs (AMD EPYC).", "Together these used 6.6 vCPU-minutes."]}}